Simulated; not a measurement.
{"formula": "Ba2AlSi", "space_group": "Amm2", "property": "Bader charges", "method": {"name": "r²SCAN, with Bader's analysis of the density", "program": "our DFT code", "known_error": "In our tests on over 100 crystals, our DFT code's and VASP's mean charges of an element differed by 0.01 e in the median, and by about 0.3 e at most, in perchlorates, where our DFT code's match a calculation with all the electrons."}, "notes": ["Sites are numbered by element in the order of the structure's list, and are given only where an element's atoms differ by 0.05 e or more.", "A Bader charge is not an oxidation state: in a salt it's usually smaller, and in an alloy it also counts how the atoms share the space.", "Our own script averages the atoms' charges, and gives any maximum of the density on a bond between two like atoms of a non-metal or metalloid to those atoms.", "Electrons between the atoms, as in an electride, count as an atom's unless the density has a maximum there."], "caution": "The crystal's structure or ground state is in some doubt; see the notes after the results.", "values": {"mean_charges_e": {"Ba": 1.11, "Al": -0.07, "Si": -2.15}, "charges_of_unlike_sites_e": {"Ba1": 1.14, "Ba2": 1.07}, "mean_basin_volumes_Å3": {"Ba": 33.0, "Al": 30.4, "Si": 42.8}}, "structure": {"cell": {"a": 4.329, "b": 5.08, "c": 12.651}, "sites": [["Ba", "2a", 0, 0, 0], ["Ba", "2b", 0.5, 0, 0.281], ["Al", "2a", 0, 0, 0.6924], ["Si", "2b", 0.5, 0, 0.5799]], "relaxed_in": "r²SCAN", "starting_structure": "a calculated one from the Alexandria database"}, "ground_state": {"method": "r²SCAN", "program": "our DFT code", "energy_above_hull_meV_per_atom": 34, "magnetic_order": "ferromagnetic", "kind_of_order_is_decided_in_this_method": false}, "notes_on_the_results": {"notes": ["The remaining notes are on the crystal's structure and ground state.", "The magnetic order is undecided, since no order with opposed spins was tried. DFT often gives a metal weak moments that the real one lacks, so this one's may not be real."]}, "run_times": {"this_property": ["Our DFT code, r²SCAN single point with Bader charges (4 atoms, 1,536 k-points, spin-polarised): 27 s on 16 vCPUs (AMD EPYC)."]}}